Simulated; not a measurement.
{"formula": "Y3SbS2", "space_group": "P-3m1", "property": "electric field gradients and quadrupole couplings", "method": {"name": "r²SCAN", "program": "dft", "known_error": "In our tests on 74 crystals, 83 quadrupole couplings of various elements lay typically 10% from the measured ones, and within 25% four times in five, though small ones can be far off."}, "notes": ["The gradients are for atoms at rest. Vzz is the tensor's principal value of largest size. A coupling is the size of eQVzz/h, for the isotope's tabulated quadrupole moment Q (Stone, IAEA, INDC(NDS)-0833, 2021). A site's number counts its element's sites in the structure's order.", "Spin–orbit coupling is left out, which can move the gradients at and beside Sb. In our tests it moved some heavy elements' by next to nothing, and Bi's in Bi₂Se₃ by over half."], "caution": "Some of these results are doubtful; see the notes after them.", "values": {"sites": {"Y1": {"Vzz_1e21_V_per_m2": 1.44, "asymmetry": 0.0}, "Y2": {"Vzz_1e21_V_per_m2": 0.29, "asymmetry": 0.0}, "Sb": {"Vzz_1e21_V_per_m2": 2.58, "asymmetry": 0.0, "Vzz_axis": "along c", "isotope": "121Sb", "quadrupole_coupling_size_MHz": 33.8, "highest_NQR_line_MHz": 10.1}, "S": {"Vzz_1e21_V_per_m2": -1.3, "asymmetry": 0.0, "isotope": "33S", "quadrupole_coupling_size_MHz": 2.18, "highest_NQR_line_MHz": 1.09}}}, "structure": {"cell": {"a": 4.078, "c": 9.925}, "sites": [["Y", "1a", 0, 0, 0], ["Y", "2d", "1/3", "2/3", 0.3093], ["Sb", "1b", 0, 0, 0.5], ["S", "2d", "1/3", "2/3", 0.8455]], "relaxed_in": "r²SCAN", "starting_structure": "a calculated one from the Open Quantum Materials Database"}, "ground_state": {"method": "r²SCAN", "program": "dft", "energy_above_hull_meV_per_atom": 46, "magnetic_order": "none"}, "notes_on_the_results": {"notes": ["By Löwdin's projections, Sb's p orbital along the axis of Vzz holds 1.33 electrons, and the two across it 1.32 each on average. These counts move charge from anions to cations, so they compare only between sites with like neighbours, and to about 0.03 electron. In our tests an imbalance of under 0.2 electron followed the gradient poorly.", "At Y1, Y2 and S, a coarser mesh of k-points may change the gradient by up to a quarter, or by 0.04 × 10²¹ V/m² where it is small."]}, "run_times": {"this_property": ["r²SCAN single point with electric field gradients (6 atoms, 3,087 k-points): 7 s on 16 vCPUs (AMD EPYC).", "r²SCAN single point with electric field gradients (6 atoms, 1,701 k-points): 13 s on 4 vCPUs (AMD EPYC).", "r²SCAN single point (6 atoms, 576 k-points): 9 s on 4 vCPUs (AMD EPYC).", "Together these used 3.3 vCPU-minutes."]}}